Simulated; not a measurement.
{"film": "amorphous InGaZnO₄ (cooled at 3 K/ps)", "defect": "an oxygen vacancy", "series": "Oxygen vacancies in amorphous InGaZnO₄ (cooled at 3 K/ps), from site to site", "method": "Plane-wave PAW DFT in our DFT code, at the one k-point (¼, ¼, ¼) and at the film's own fixed lattice. r²SCAN found the structures, with the middle of a smooth cutoff at 330 eV in the searches and then at 540 eV. HSE06, DD-PBE0 and HISS are single points at those structures, at 510 eV. DD-PBE0 has 1/ε∞ = 0.275 of exact exchange, by the film's calculated ε∞, and HISS is a double range-separated hybrid. An even number of electrons was relaxed without spin, and then tested for a lower magnetic state in r²SCAN, but in the hybrids only at saddles with a narrow gap. \"HSE06, relaxed\" is no single point, but has each structure converged again in HSE06. At each charge DFT relaxed starting structures about the site, and for a full shell that stayed there a learned potential proposed more. The lowest form at the site was taken, which needn't be the lowest in the cell. Where hops were searched, it then settled, step by step, into any lower minimum that it reaches with its electrons kept, either over less than 0.2 eV or, if that minimum is no hop away, by a way no higher than its lowest hop. Values are for the settled form unless they say otherwise. A vacancy lies at that O site of the perfect film which is left over when all O are matched to those by the least movement, so it can move while trapped electrons stay on some of the same metals. An ionised one often settles at another site, and its main level then includes that move. Annealing, which wasn't done, would let an ionised one find lower sites and the glass close up further about it, and so raise its levels. A formation energy has the Fermi level at the conduction edge, counts O from ½O₂ and H from ½H₂ at rest, and has Kumagai and Oba's correction for a charge's images. A level (q/q′) is the Fermi level at which those charges tie. Levels are counted from the same method's conduction edge in the perfect cell, with its atoms at rest, so a negative one is in the gap and a positive one in the band. That edge is at Γ, from a 2×2×2 mesh. Electrons that spread over more than a quarter of the atoms are the band's, and give no value. Atoms' shares and charges, lengths and harmonic wavenumbers are r²SCAN's. A free energy adds the ideal gas and three modes for each atom that comes or goes, and no other change in the film's vibrations or edges. To see whether the glass itself had relaxed, each full shell's form was undone, with any missing O put back in the best of up to 25 holes. A form one hop away wasn't, and may include such a gain. It's the end of one of the lowest few hops, and others may end lower. In, Ga and Zn count as bonded to O within 2.65, 2.35 and 2.5 Å, and to H within 2.45, 2.2 and 2.25. A bond to O is broken or made if it passes that by 0.15 Å on both sides. Coordinates are in Å from the O, the vacant site, the H or the middle of two H.", "film's_making": "The film is modelled by 8 cubic, periodic and stoichiometric cells of 168 atoms, with no surface and no hydrogen of their own. A learned potential cooled each from a melt, at 3 K/ps from 1,900 to 700 K, at no pressure. r²SCAN relaxed the cells to zero pressure, though a cube keeps a shear stress of about 1 GPa, and aged them: it put a vacancy (neutral, and +2) or a proton at each O, or a hydride beside each metal atom, relaxed, undid that and relaxed again, and kept any form that was over 0.04 eV lower with no O–O or metal–metal bond. A wider search can still find lower ones. A sputtered or ALD film isn't made so, and its structure may differ.", "known_errors": "At 34 sites r²SCAN's search was repeated with twice the effort and another seed. Of their 60 forms, 49 kept their energy within 0.05 eV. Seven came out lower, by up to 0.4 eV (about 30% of r²SCAN's gap), and four higher, by up to 0.75. Forms in five compositions were relaxed again in cells eight times as large, in r²SCAN at the lower cutoff and with no new search. Some bare vacancies then gave their electrons to the band, and fell by 0.4 to 1.5 eV (30% of r²SCAN's gap or more), so the small cell can hold forms that a film wouldn't. They were all three neutral ones whose filled level lay within 0.3 eV of the conduction edge, three of 13 from there to 0.7, and seven of nine at +1 within 0.6, but none of 13 deeper forms. With electrons kept at the defect, 39 levels moved by 0.05 eV (root mean square; 4% of that gap), and 81 formation energies by 0.06, but 20 others, in which more than five atoms move over 0.5 Å, by 0.18 (15%). At the same structures, 16 r²SCAN levels differed in VASP by 0.04 eV, and 40 formation energies by 0.07 (root mean squares; 3 and 5% of the gap). From each method's conduction edge, 29 levels lay on average 0.57 eV higher in r²SCAN than in the RPA with G₀W₀'s edge, and 0.40 higher in HSE06 (19 and 14% of G₀W₀'s gap). DD-PBE0's and HISS's differed from the RPA's by 2 and 5% of it (root mean squares), though their gaps are 17% wider. Where the ionised vacancy barely stays at its site, how far it settles depends on the search. ", "lab_check": "We found no measured thermodynamic level or formation energy of this defect in an amorphous film, so those and their trends with composition are unchecked. In crystalline ZnO, each method makes the vacancy deep, with no stable +1 charge, as is observed. Its filled level's depth there was 32% (1.0 eV) less than its absorption peak's energy in HSE06, which misses our bar of 0.8 eV, and 9 to 11% less in DD-PBE0 and HISS. With no bar set, 53 neutral vacancies' filled levels in amorphous InGaZnO₄ were compared with the mean optical depths of states in two sorts of transistor, which were put down to vacancies only by comparison with DFT. On average HSE06's were 17 and 31% too shallow, DD-PBE0's 36 and 13% too deep, and HISS's within 15%. HSE06's gap of amorphous InGaZnO₄ is 21% under measured ones, and DD-PBE0's and HISS's are 8 to 9% over.", "cell": {"atoms": "In24 Ga24 Zn24 O96", "side_Å": 12.76, "film's_density_g/cm³": 5.88}, "site": "cell 4, site 108 (GaZn3), an O that was chosen at random, apart from its cell's others", "that_O_in_the_perfect_film": {"its_metals_(and_how_many_O_each_has)": "Ga at 1.85 Å (4 O), Zn at 2.03 Å (4 O), Zn at 2.07 Å (4 O), Zn at 2.09 Å (4 O)", "Bader_charge_e": -1.3, "electron's_potential_energy_over_the_mean_at_O_eV": -0.24, "atoms_within_3.5_Å_xyz": "O 0.00 0.00 0.00; Ga -0.53 0.47 1.71; Zn -0.67 -1.79 -0.67; Zn -0.49 1.12 -1.67; Zn 1.78 -1.08 0.11; O 2.02 -0.99 -1.79; O 0.67 -2.75 0.62; O -1.32 -1.13 2.33; O -2.22 1.61 -1.05; O 1.16 2.05 -2.06; O 0.80 0.90 2.91; O -2.56 -1.65 -1.07; O -0.92 -0.29 -3.08; O -1.82 1.66 2.17; O 2.84 -0.92 1.71; Ga -3.34 0.16 -0.87; O 3.12 1.38 -0.54"}, "cell's_gap_eV": {"r²SCAN": 1.55, "HSE06": 2.65, "DD-PBE0": 3.59, "HISS": 3.59, "HSE06, relaxed": 2.69}, "calculated_static_permittivity_in_the_correction": 12.8, "charges": [{"charge": "+2", "starting_structures": "29, of which 4 went to another place or bonding", "has_settled_at_another_O_site": {"its_metals_(and_how_many_O_each_has)": "Ga at 1.84 Å (4 O), In at 2.18 Å (5 O), In at 2.19 Å (6 O)", "Bader_charge_e": -1.32, "electron's_potential_energy_over_the_mean_at_O_eV": 0.38}, "from_the_chosen_site_Å": 3.15, "film's_change": {"furthest_move": "O by 2.22 Å", "move_over_0.5_Å": "6 O, 1 Ga, 2 Zn and 1 In", "bonds_broken": "4 In–O and 1 Zn–O", "bonds_made": "1 In–O, 1 Ga–O and 3 Zn–O"}, "atoms_within_3.5_Å_xyz": "O 0.05 -0.12 -2.21; In 0.56 2.40 0.30; In 1.69 -1.71 0.91; O -0.27 -2.38 0.93; Ga -1.71 -0.12 -1.95; O 2.24 1.33 -0.43; O 1.69 -0.14 2.19; O -2.69 0.52 -0.58; O -1.27 2.42 1.24; O 2.09 -1.91 -1.14; Ga -2.68 1.24 1.10; Zn -1.74 -1.77 1.98; O -0.32 2.73 -1.67; Zn 2.91 -0.23 -1.57; O -2.14 -1.96 -1.80; Zn -0.94 -3.23 -0.66; Zn 0.90 -1.88 -2.73; In 1.06 1.71 -2.83", "formation_energy_eV": {"r²SCAN": 3.26, "HSE06": 3.46, "DD-PBE0": 4.31, "HISS": 4.66, "HSE06, relaxed": 3.5}, "of_which_the_images'_correction_in_r²SCAN_eV": 0.42, "formation_energy_at_the_chosen_site,_before_it_settles_eV": {"r²SCAN": 3.41, "HSE06": 3.59, "DD-PBE0": 4.44, "HISS": 4.78, "HSE06, relaxed": 3.64}}, {"charge": "+1", "starting_structures": "11, of which 5 gave electrons to the conduction band", "trapped_electrons": {"of_the_highest_filled_level": "Ga with 3 O has 36% (and gains 0.54 e), Zn with 3 O has 8% (and gains 0.07 e)", "closest_of_those_metals": "Ga–Zn at 3.32 Å, against 3.29 in the perfect film"}, "film's_change": {"furthest_move": "Zn by 1.01 Å", "move_over_0.5_Å": "3 Zn and 1 O", "bonds_broken": "1 Zn–O", "bonds_made": "3 Zn–O"}, "trapped_electrons'_Kohn–Sham_level_eV": {"r²SCAN": -0.58, "HSE06": -1.09, "DD-PBE0": -1.94, "HISS": -1.68, "HSE06, relaxed": -1.18}, "formation_energy_eV": {"r²SCAN": 4.26, "HSE06": 4.33, "DD-PBE0": 4.79, "HISS": 5.16, "HSE06, relaxed": 4.35}, "of_which_the_images'_correction_in_r²SCAN_eV": 0.11}, {"charge": "0", "starting_structures": "35, of which 6 gave electrons to the conduction band", "trapped_electrons": {"of_the_highest_filled_level": "Ga with 3 O has 18% (and gains 0.64 e), Zn with 3 O has 12% (and gains 0.34 e), Zn with 3 O has 12% (and gains 0.28 e)", "closest_of_those_metals": "Zn–Zn at 2.47 Å, against 2.67 in the perfect film"}, "film's_change": {"furthest_move": "Zn by 1.02 Å", "move_over_0.5_Å": "2 Zn and 1 O", "bonds_broken": "1 Zn–O", "bonds_made": "3 Zn–O"}, "atoms_within_3.5_Å_xyz": "Ga -0.43 0.34 1.53; Zn -0.59 -1.28 -1.07; Zn 1.49 -1.02 0.23; O 1.96 -0.93 -1.70; O -1.29 -1.22 2.26; O -2.17 1.70 -1.17; O -1.77 1.53 2.05; Zn -0.75 1.82 -2.41; O 0.73 0.89 2.91; O 1.16 2.09 -2.06; O -0.92 -0.23 -3.02; O -2.55 -1.57 -1.16; O 1.21 -2.94 0.86; O 2.78 -0.84 1.69; Ga -3.30 0.25 -0.94; O 0.11 -2.94 -1.81; O 3.13 1.43 -0.56", "trapped_electrons'_Kohn–Sham_level_eV": {"r²SCAN": -1.05, "HSE06": -1.71, "DD-PBE0": -2.58, "HISS": -2.33, "HSE06, relaxed": -1.72}, "formation_energy_eV": {"r²SCAN": 4.1, "HSE06": 3.97, "DD-PBE0": 4.05, "HISS": 4.5, "HSE06, relaxed": 3.96}, "a_lower_form_one_hop_away": {"hop": "the vacancy moves", "barrier_in_r²SCAN_eV": 1.49, "formation_energy_eV": {"r²SCAN": 3.44, "HSE06": 3.16, "DD-PBE0": 3.21, "HISS": 3.55, "HSE06, relaxed": 3.15}}}], "level_(+2/0)_from_the_conduction_edge_eV": {"r²SCAN": 0.42, "HSE06": 0.26, "DD-PBE0": -0.13, "HISS": -0.08, "HSE06, relaxed": 0.23}, "that_level_with_the_lower_forms_one_hop_away_eV": {"r²SCAN": 0.09, "HSE06": -0.15, "DD-PBE0": -0.55, "HISS": -0.55, "HSE06, relaxed": -0.17}, "stable_charge_at_the_conduction_edge,_before_any_hop": {"r²SCAN": "+2", "HSE06": "+2", "DD-PBE0": "0", "HISS": "0", "HSE06, relaxed": "+2"}, "those_methods_agree_on_it": false, "levels_with_every_charge_at_the_chosen_site_eV": {"(+2/0)": {"r²SCAN": 0.34, "HSE06": 0.19, "DD-PBE0": -0.2, "HISS": -0.14, "HSE06, relaxed": 0.16}, "(+2/+1)": {"r²SCAN": 0.84, "HSE06": 0.74, "DD-PBE0": 0.35, "HISS": 0.38, "HSE06, relaxed": 0.71}, "(+1/0)": {"r²SCAN": -0.16, "HSE06": -0.36, "DD-PBE0": -0.74, "HISS": -0.66, "HSE06, relaxed": -0.39}}, "correlation_energy_U_there,_the_second_electron's_level_less_the_first's_eV": {"r²SCAN": -1.01, "HSE06": -1.1, "DD-PBE0": -1.09, "HISS": -1.04, "HSE06, relaxed": -1.1}, "notes": ["At charge +1, in r²SCAN, the highest filled level lies over the conduction edge or within 0.6 eV of it, so in a larger cell the band may take its electrons.", "In HSE06 and relaxed HSE06, the other charge is the stable one after that hop."], "note_on_the_runs": "A run of rough relaxations has up to four, with the time of all and the steps of the longest.", "run_times": ["rough r²SCAN relaxations of a search, in our DFT code, 49 runs (167 to 168 atoms): 49 to 1,147 s each on 8 vCPUs (AMD EPYC, Intel Xeon).", "relaxations with a learned potential, and not DFT, 2 runs (167 atoms): 7 to 8 s each on one shared H100.", "r²SCAN relaxation and single point, in our DFT code, 5 runs (167 to 168 atoms): 226 to 320 s each on 8 vCPUs (AMD EPYC).", "single points in HSE06, DD-PBE0, HISS, with the search for lower states, in our DFT code, 4 runs (167 to 168 atoms): 37 to 48 s each on one H200.", "HSE06 relaxation and single point, in our DFT code, 4 runs (167 to 168 atoms): 19 to 25 s each on one H200.", "rough r²SCAN relaxations of a search, in our DFT code, 8 runs (167 atoms): 205 to 961 s each on 4 vCPUs (AMD EPYC, Intel Xeon).", "single points in HSE06, DD-PBE0, HISS, with the search for lower states, in our DFT code (167 atoms): 137 s on one H100.", "HSE06 relaxation and single point, in our DFT code (167 atoms): 73 s on one H100.", "the molecule O₂ in each method, in our DFT code (2 atoms): 256 s on 8 vCPUs (AMD EPYC).", "r²SCAN force constants by finite differences, in our DFT code (168 atoms): 287 s on 8 vCPUs (AMD EPYC).", "single points in r²SCAN, HSE06, DD-PBE0, HISS, with the search for lower states, in our DFT code (168 atoms): 173 s on one H200.", "single points in HSE06, with the search for lower states, in our DFT code (168 atoms): 38 s on one H200."]}